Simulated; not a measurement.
{"material": "amorphous Zr₀.₈Al₀.₂O₁.₃₈N₀.₃₅ on GaN", "family": "amorphous insulators on GaN and silicon carbide", "design": {"channel": "GaN", "host": "Zr", "guest": "Al", "share": 0.2, "nitrogen": 0.2}, "what": "one periodic stack of amorphous Zr₀.₈Al₀.₂O₁.₃₈N₀.₃₅ and GaN(0001), with two interfaces", "formula": "Al8Ga120Zr33H18N136O63", "method": "Quenched from the melt with the learned potential PET-MAD, and partly relaxed in r²SCAN with the channel's inner planes held. The barriers use this stack's line-up, HSE06 edges for the channel, and dielectric-dependent PBE0 edges for the vibrating glass. The channel is two mirrored halves, whose backs are capped with hydrogen and face each other across a gap.", "check_against_measurements": {"summary": "Barriers for holes were compared with 18 photoemission values from three groups, mostly of simple oxides on GaN. A change of insulator within one group's values was 0.63 eV off, against 1.03 eV for predicting no change, but among the metal oxides alone it was hardly better than predicting no change. Barriers for electrons failed the same check (1.6 eV off, no better than no change), and oxynitrides, the interface's own dipole and the other properties are unchecked.", "properties": {"barrier for holes": {"bar": "missed, with an error in a change of 0.63 eV, where 0.5 was allowed and predicting no change gives 1.03", "least_change_taken_as_resolved": "0.65 eV"}}, "failed": {"barrier for electrons": "an error in a change of 1.63 eV, against a bar of 0.50 and 1.60 for predicting no change"}}, "known_limit": "Against 12 measured cases on GaN and SiC, ten of this method's conduction edges were within about 0.8 eV, as often high as low. MgO's was about 3 eV too low, and that of an oxide of Al and Ti 1.5 eV too high. So a change in the barrier for electrons between insulators was no better than predicting none.", "caveats": ["By our own rule, a cell is partly crystallised if its cations' strongest Bragg peak is over half a perfect crystal's. Glassy ones have 0.15 to 0.4 of it, and some lie between.", "The hybrid's gaps of these glasses can miss those of real films by about 2 eV either way. Silica's is 9.9 eV against a measured 8.9 (Afanas'ev and Stesmans, 2000), and MgO's barriers on GaN are 2.3 eV for holes and 0.1 for electrons, against a measured 1.2 and 2.8 (Supardan and colleagues, 2019)."], "against_photoemission": "This very pair wasn't compared. In the check's ZrO₂ on GaN, the insulator's conduction edge over the channel's valence edge is 0.32 eV below one group's measured value, and the barrier for holes is 0.75 eV above one group's measured value. Nitrogen moves the valence edge, and this design may miss by another amount.", "quench_ps": 13.8, "partly_crystallised": false, "strongest_bragg_peak_of_the_cations": 0.212, "barriers_ev": {"electrons": 0.712, "holes": 0.556}, "r2scan_gap_at_one_k_point_ev": 2.032, "largest_force_left_ev_angstrom": 0.033, "structure_from_learned_potential": {"lattice_angstrom": [[9.567, 5.524, 0.0], [-9.567, 5.524, 0.0], [0.0, 0.0, 47.098]], "sites_fractional": [["Ga", 0.9979, 0.5052, 0.5927], ["Ga", 0.1644, 0.8328, 0.5952], ["Ga", 0.9968, 0.0012, 0.5953], ["Ga", 0.164, 0.3351, 0.5957], ["Ga", 0.3308, 0.6665, 0.5968], ["Ga", 0.3298, 0.1678, 0.5985], ["Ga", 0.4976, 0.5019, 0.595], ["Ga", 0.6629, 0.8329, 0.5974], ["Ga", 0.498, 0.0037, 0.596], ["Ga", 0.6626, 0.3354, 0.5945], ["Ga", 0.8285, 0.6649, 0.5977], ["Ga", 0.8331, 0.1699, 0.5964], ["N", 0.1671, 0.6694, 0.5811], ["N", 0.3308, 0.0021, 0.5831], ["N", 0.1641, 0.1671, 0.5827], ["N", 0.3296, 0.5014, 0.5818], ["N", 0.4985, 0.8361, 0.583], ["N", 0.4955, 0.3327, 0.5818], ["N", 0.6662, 0.6699, 0.5822], ["N", 0.8293, 0.0007, 0.5827], ["N", 0.6652, 0.1677, 0.5823], ["N", 0.8282, 0.502, 0.5814], ["N", 0.9962, 0.8327, 0.5827], ["N", 0.9987, 0.3358, 0.5819], ["Ga", 0.1677, 0.6675, 0.5402], ["Ga", 0.3332, 0.0008, 0.5411], ["Ga", 0.167, 0.1667, 0.5411], ["Ga", 0.3329, 0.5004, 0.5407], ["Ga", 0.5001, 0.8336, 0.5412], ["Ga", 0.499, 0.333, 0.5407], ["Ga", 0.6671, 0.6674, 0.541], ["Ga", 0.8324, 0.9997, 0.541], ["Ga", 0.6666, 0.1665, 0.5407], ["Ga", 0.8321, 0.5007, 0.5402], ["Ga", 0.999, 0.8327, 0.541], ["Ga", 0.0002, 0.3332, 0.5405], ["N", 0.0, 0.5, 0.527], ["N", 0.1667, 0.8333, 0.527], ["N", 0.0, 0.0, 0.527], ["N", 0.1667, 0.3333, 0.527], ["N", 0.3333, 0.6667, 0.527], ["N", 0.3333, 0.1667, 0.527], ["N", 0.5, 0.5, 0.527], ["N", 0.6667, 0.8333, 0.527], ["N", 0.5, 0.0, 0.527], ["N", 0.6667, 0.3333, 0.527], ["N", 0.8333, 0.6667, 0.527], ["N", 0.8333, 0.1667, 0.527], ["Ga", 0.0, 0.5, 0.4854], ["Ga", 0.1667, 0.8333, 0.4854], ["Ga", 0.0, 0.0, 0.4854], ["Ga", 0.1667, 0.3333, 0.4854], ["Ga", 0.3333, 0.6667, 0.4854], ["Ga", 0.3333, 0.1667, 0.4854], ["Ga", 0.5, 0.5, 0.4854], ["Ga", 0.6667, 0.8333, 0.4854], ["Ga", 0.5, 0.0, 0.4854], ["Ga", 0.6667, 0.3333, 0.4854], ["Ga", 0.8333, 0.6667, 0.4854], ["Ga", 0.8333, 0.1667, 0.4854], ["N", 0.1667, 0.6667, 0.4718], ["N", 0.3333, 1.0, 0.4718], ["N", 0.1667, 0.1667, 0.4718], ["N", 0.3333, 0.5, 0.4718], ["N", 0.5, 0.8333, 0.4718], ["N", 0.5, 0.3333, 0.4718], ["N", 0.6667, 0.6667, 0.4718], ["N", 0.8333, 1.0, 0.4718], ["N", 0.6667, 0.1667, 0.4718], ["N", 0.8333, 0.5, 0.4718], ["N", 0.0, 0.8333, 0.4718], ["N", 1.0, 0.3333, 0.4718], ["Ga", 0.1667, 0.6667, 0.4303], ["Ga", 0.3333, 1.0, 0.4303], ["Ga", 0.1667, 0.1667, 0.4303], ["Ga", 0.3333, 0.5, 0.4303], ["Ga", 0.5, 0.8333, 0.4303], ["Ga", 0.5, 0.3333, 0.4303], ["Ga", 0.6667, 0.6667, 0.4303], ["Ga", 0.8333, 1.0, 0.4303], ["Ga", 0.6667, 0.1667, 0.4303], ["Ga", 0.8333, 0.5, 0.4303], ["Ga", 0.0, 0.8333, 0.4303], ["Ga", 1.0, 0.3333, 0.4303], ["N", 0.0, 0.5, 0.4167], ["N", 0.1667, 0.8333, 0.4167], ["N", 0.0, 0.0, 0.4167], ["N", 0.1667, 0.3333, 0.4167], ["N", 0.3333, 0.6667, 0.4167], ["N", 0.3333, 0.1667, 0.4167], ["N", 0.5, 0.5, 0.4167], ["N", 0.6667, 0.8333, 0.4167], ["N", 0.5, 0.0, 0.4167], ["N", 0.6667, 0.3333, 0.4167], ["N", 0.8333, 0.6667, 0.4167], ["N", 0.8333, 0.1667, 0.4167], ["Ga", 0.0, 0.5, 0.3752], ["Ga", 0.1667, 0.8333, 0.3752], ["Ga", 0.0, 0.0, 0.3752], ["Ga", 0.1667, 0.3333, 0.3752], ["Ga", 0.3333, 0.6667, 0.3752], ["Ga", 0.3333, 0.1667, 0.3752], ["Ga", 0.5, 0.5, 0.3752], ["Ga", 0.6667, 0.8333, 0.3752], ["Ga", 0.5, 0.0, 0.3752], ["Ga", 0.6667, 0.3333, 0.3752], ["Ga", 0.8333, 0.6667, 0.3752], ["Ga", 0.8333, 0.1667, 0.3752], ["N", 0.1667, 0.6667, 0.3616], ["N", 0.3333, 1.0, 0.3616], ["N", 0.1667, 0.1667, 0.3616], ["N", 0.3333, 0.5, 0.3616], ["N", 0.5, 0.8333, 0.3616], ["N", 0.5, 0.3333, 0.3616], ["N", 0.6667, 0.6667, 0.3616], ["N", 0.8333, 1.0, 0.3616], ["N", 0.6667, 0.1667, 0.3616], ["N", 0.8333, 0.5, 0.3616], ["N", 0.0, 0.8333, 0.3616], ["N", 1.0, 0.3333, 0.3616], ["H", 0.3333, 1.0, 0.3399], ["H", 0.1667, 0.1667, 0.3399], ["H", 0.3333, 0.5, 0.3399], ["H", 0.5, 0.8333, 0.3399], ["H", 0.6667, 0.6667, 0.3399], ["H", 0.6667, 0.1667, 0.3399], ["H", 0.8333, 0.5, 0.3399], ["H", 0.0, 0.8333, 0.3399], ["H", 1.0, 0.3333, 0.3399], ["Ga", 0.0051, 0.5004, 0.9995], ["Ga", 0.1769, 0.834, 0.9999], ["Ga", 0.0024, 0.9951, 0.0004], ["Ga", 0.1688, 0.3308, 0.0019], ["Ga", 0.34, 0.6688, 0.0019], ["Ga", 0.336, 0.1668, 0.0003], ["Ga", 0.5017, 0.5043, 0.9992], ["Ga", 0.6706, 0.8338, 0.0019], ["Ga", 0.5084, 0.003, 0.0018], ["Ga", 0.6731, 0.3339, 0.9989], ["Ga", 0.8404, 0.6642, 0.9999], ["Ga", 0.8417, 0.1699, 0.9991], ["N", 0.1702, 0.6657, 0.0136], ["N", 0.3402, 0.0033, 0.0141], ["N", 0.1676, 0.1626, 0.0142], ["N", 0.3353, 0.4994, 0.0145], ["N", 0.507, 0.8366, 0.0155], ["N", 0.5055, 0.3367, 0.0118], ["N", 0.6723, 0.6659, 0.0132], ["N", 0.838, 0.001, 0.014], ["N", 0.6744, 0.1703, 0.0138], ["N", 0.8374, 0.4976, 0.0137], ["N", 0.0074, 0.831, 0.0133], ["N", 0.0039, 0.335, 0.014], ["Ga", 0.1666, 0.6663, 0.0551], ["Ga", 0.334, 0.0005, 0.0553], ["Ga", 0.1665, 0.1658, 0.0554], ["Ga", 0.3337, 0.4999, 0.0555], ["Ga", 0.5011, 0.8341, 0.0561], ["Ga", 0.5012, 0.3341, 0.0543], ["Ga", 0.6674, 0.6662, 0.0549], ["Ga", 0.8341, 0.0008, 0.0552], ["Ga", 0.6682, 0.1676, 0.055], ["Ga", 0.8338, 0.4993, 0.0549], ["Ga", 0.001, 0.833, 0.0549], ["Ga", 1.0, 0.3336, 0.0552], ["N", 0.0, 0.5, 0.0687], ["N", 0.1667, 0.8333, 0.0687], ["N", 0.0, 0.0, 0.0687], ["N", 0.1667, 0.3333, 0.0687], ["N", 0.3333, 0.6667, 0.0687], ["N", 0.3333, 0.1667, 0.0687], ["N", 0.5, 0.5, 0.0687], ["N", 0.6667, 0.8333, 0.0687], ["N", 0.5, 0.0, 0.0687], ["N", 0.6667, 0.3333, 0.0687], ["N", 0.8333, 0.6667, 0.0687], ["N", 0.8333, 0.1667, 0.0687], ["Ga", 0.0, 0.5, 0.1103], ["Ga", 0.1667, 0.8333, 0.1103], ["Ga", 0.0, 0.0, 0.1103], ["Ga", 0.1667, 0.3333, 0.1103], ["Ga", 0.3333, 0.6667, 0.1103], ["Ga", 0.3333, 0.1667, 0.1103], ["Ga", 0.5, 0.5, 0.1103], ["Ga", 0.6667, 0.8333, 0.1103], ["Ga", 0.5, 0.0, 0.1103], ["Ga", 0.6667, 0.3333, 0.1103], ["Ga", 0.8333, 0.6667, 0.1103], ["Ga", 0.8333, 0.1667, 0.1103], ["N", 0.1667, 0.6667, 0.1239], ["N", 0.3333, 1.0, 0.1239], ["N", 0.1667, 0.1667, 0.1239], ["N", 0.3333, 0.5, 0.1239], ["N", 0.5, 0.8333, 0.1239], ["N", 0.5, 0.3333, 0.1239], ["N", 0.6667, 0.6667, 0.1239], ["N", 0.8333, 1.0, 0.1239], ["N", 0.6667, 0.1667, 0.1239], ["N", 0.8333, 0.5, 0.1239], ["N", 0.0, 0.8333, 0.1239], ["N", 1.0, 0.3333, 0.1239], ["Ga", 0.1667, 0.6667, 0.1654], ["Ga", 0.3333, 1.0, 0.1654], ["Ga", 0.1667, 0.1667, 0.1654], ["Ga", 0.3333, 0.5, 0.1654], ["Ga", 0.5, 0.8333, 0.1654], ["Ga", 0.5, 0.3333, 0.1654], ["Ga", 0.6667, 0.6667, 0.1654], ["Ga", 0.8333, 1.0, 0.1654], ["Ga", 0.6667, 0.1667, 0.1654], ["Ga", 0.8333, 0.5, 0.1654], ["Ga", 0.0, 0.8333, 0.1654], ["Ga", 1.0, 0.3333, 0.1654], ["N", 0.0, 0.5, 0.179], ["N", 0.1667, 0.8333, 0.179], ["N", 0.0, 0.0, 0.179], ["N", 0.1667, 0.3333, 0.179], ["N", 0.3333, 0.6667, 0.179], ["N", 0.3333, 0.1667, 0.179], ["N", 0.5, 0.5, 0.179], ["N", 0.6667, 0.8333, 0.179], ["N", 0.5, 0.0, 0.179], ["N", 0.6667, 0.3333, 0.179], ["N", 0.8333, 0.6667, 0.179], ["N", 0.8333, 0.1667, 0.179], ["Ga", 0.0, 0.5, 0.2206], ["Ga", 0.1667, 0.8333, 0.2206], ["Ga", 0.0, 0.0, 0.2206], ["Ga", 0.1667, 0.3333, 0.2206], ["Ga", 0.3333, 0.6667, 0.2206], ["Ga", 0.3333, 0.1667, 0.2206], ["Ga", 0.5, 0.5, 0.2206], ["Ga", 0.6667, 0.8333, 0.2206], ["Ga", 0.5, 0.0, 0.2206], ["Ga", 0.6667, 0.3333, 0.2206], ["Ga", 0.8333, 0.6667, 0.2206], ["Ga", 0.8333, 0.1667, 0.2206], ["N", 0.1667, 0.6667, 0.2342], ["N", 0.3333, 1.0, 0.2342], ["N", 0.1667, 0.1667, 0.2342], ["N", 0.3333, 0.5, 0.2342], ["N", 0.5, 0.8333, 0.2342], ["N", 0.5, 0.3333, 0.2342], ["N", 0.6667, 0.6667, 0.2342], ["N", 0.8333, 1.0, 0.2342], ["N", 0.6667, 0.1667, 0.2342], ["N", 0.8333, 0.5, 0.2342], ["N", 0.0, 0.8333, 0.2342], ["N", 1.0, 0.3333, 0.2342], ["H", 0.3333, 1.0, 0.2558], ["H", 0.1667, 0.1667, 0.2558], ["H", 0.3333, 0.5, 0.2558], ["H", 0.5, 0.8333, 0.2558], ["H", 0.6667, 0.6667, 0.2558], ["H", 0.6667, 0.1667, 0.2558], ["H", 0.8333, 0.5, 0.2558], ["H", 0.0, 0.8333, 0.2558], ["H", 1.0, 0.3333, 0.2558], ["Zr", 0.4343, 0.42, 0.7137], ["Zr", 0.8278, 0.6087, 0.8313], ["Zr", 0.0438, 0.3546, 0.9341], ["O", 0.66, 0.4295, 0.8516], ["O", 0.9675, 0.9593, 0.9615], ["Zr", 0.5989, 0.2463, 0.7622], ["Zr", 0.6323, 0.5177, 0.89], ["O", 0.6124, 0.6599, 0.9144], ["Zr", 0.9863, 0.8283, 0.6568], ["N", 0.8697, 0.052, 0.8569], ["O", 0.9399, 0.2128, 0.7939], ["O", 0.5951, 0.8733, 0.7575], ["O", 0.7043, 0.2483, 0.6854], ["O", 0.1433, 0.8154, 0.6347], ["Zr", 0.7179, 0.8495, 0.8434], ["O", 0.9991, 0.4899, 0.9596], ["O", 0.7565, 0.7237, 0.7477], ["N", 0.4924, 0.5053, 0.6346], ["O", 0.8454, 0.3338, 0.8486], ["O", 0.5657, 0.6314, 0.7015], ["O", 0.2245, 0.8544, 0.9616], ["Zr", 0.0313, 0.052, 0.7142], ["O", 0.2314, 0.6156, 0.8664], ["O", 0.0974, 0.9307, 0.7361], ["O", 0.9872, 0.5214, 0.6317], ["O", 0.0058, 0.1745, 0.6849], ["O", 0.4461, 0.0601, 0.7018], ["O", 0.2611, 0.4599, 0.9159], ["O", 0.6259, 0.0942, 0.8572], ["Zr", 0.6418, 0.6469, 0.6572], ["O", 0.2748, 0.2936, 0.8128], ["Zr", 0.1558, 0.6552, 0.6585], ["Zr", 0.8514, 0.7642, 0.9278], ["N", 0.654, 0.9579, 0.6916], ["Zr", 0.8495, 0.3462, 0.6548], ["N", 0.685, 0.3882, 0.7937], ["Zr", 0.2677, 0.0438, 0.826], ["Zr", 0.9378, 0.8725, 0.7708], ["O", 0.1189, 0.0518, 0.8498], ["Zr", 0.3384, 0.3402, 0.9356], ["O", 0.6033, 0.0863, 0.7944], ["Zr", 0.7747, 0.0593, 0.7729], ["O", 0.4952, 0.3589, 0.9122], ["O", 0.1798, 0.333, 0.6353], ["Al", 0.1196, 0.3389, 0.6701], ["N", 0.4476, 0.7852, 0.9154], ["Al", 0.6808, 0.1591, 0.9458], ["N", 0.8252, 0.9324, 0.8023], ["O", 0.8339, 0.94, 0.9143], ["O", 0.2908, 0.3935, 0.683], ["Al", 0.8457, 0.4771, 0.9404], ["O", 0.2699, 0.8962, 0.8027], ["O", 0.4972, 0.0169, 0.6375], ["Al", 0.5195, 0.6997, 0.9436], ["Al", 0.3445, 0.3506, 0.6488], ["Al", 0.8329, 0.996, 0.949], ["N", 0.7812, 0.721, 0.8587], ["Zr", 0.3852, 0.6221, 0.8867], ["O", 0.4276, 0.4417, 0.7604], ["Zr", 0.4267, 0.8704, 0.7802], ["O", 0.4524, 0.4954, 0.8653], ["O", 0.2307, 0.2293, 0.7287], ["N", 0.8724, 0.8825, 0.6897], ["O", 0.0521, 0.4492, 0.6771], ["O", 0.6545, 0.1024, 0.9099], ["Al", 0.3806, 0.8576, 0.9448], ["Zr", 0.0163, 0.041, 0.8889], ["Zr", 0.8219, 0.2071, 0.8809], ["O", 0.8075, 0.5653, 0.9118], ["O", 0.5039, 0.3504, 0.6843], ["Zr", 0.2079, 0.9951, 0.9326], ["O", 0.3181, 0.923, 0.8565], ["Zr", 0.6575, 0.5475, 0.7709], ["O", 0.301, 0.8206, 0.7475], ["O", 0.7003, 0.3246, 0.9589], ["O", 0.1126, 0.0452, 0.7919], ["Zr", 0.5046, 0.1957, 0.6602], ["O", 0.3942, 0.1575, 0.7738], ["N", 0.8215, 0.6685, 0.6391], ["O", 0.596, 0.5796, 0.8098], ["O", 0.6704, 0.3259, 0.6344], ["O", 0.5266, 0.0141, 0.9623], ["N", 0.6545, 0.832, 0.6392], ["O", 0.3593, 0.7187, 0.8066], ["O", 0.1608, 0.3193, 0.9629], ["Zr", 0.2751, 0.2389, 0.7703], ["O", 0.8517, 0.638, 0.9614], ["Zr", 0.6991, 0.8345, 0.7194], ["O", 0.0253, 0.6655, 0.8358], ["Zr", 0.6624, 0.2476, 0.829], ["O", 0.3825, 0.714, 0.9647], ["N", 0.8439, 0.161, 0.9585], ["Zr", 0.4836, 0.8508, 0.6578], ["O", 0.3162, 0.1714, 0.9613], ["O", 0.0838, 0.7679, 0.688], ["N", 0.886, 0.007, 0.7437], ["O", 0.9786, 0.9871, 0.6354], ["O", 0.6074, 0.4002, 0.7381], ["Al", 0.63, 0.0982, 0.7063], ["Zr", 0.9966, 0.1093, 0.8205], ["O", 0.3604, 0.9701, 0.9162], ["Zr", 0.2548, 0.8845, 0.7135], ["N", 0.3237, 0.6846, 0.6366], ["Zr", 0.4679, 0.4065, 0.8306], ["O", 0.9956, 0.2181, 0.9015], ["O", 0.4748, 0.5246, 0.9606], ["O", 0.3232, 0.7798, 0.688], ["O", 0.4519, 0.2064, 0.835], ["N", 0.345, 0.1888, 0.6386], ["O", 0.8662, 0.6875, 0.791], ["N", 0.8507, 0.1862, 0.6369], ["N", 0.0353, 0.8776, 0.9087], ["O", 0.5306, 0.8068, 0.861], ["Zr", 0.8287, 0.0134, 0.6594], ["O", 0.2001, 0.1586, 0.9118], ["Zr", 0.4838, 0.9482, 0.8854], ["Zr", 0.2273, 0.7354, 0.8355], ["O", 0.6955, 0.1543, 0.7412], ["O", 0.8773, 0.3643, 0.9143], ["O", 0.6801, 0.8334, 0.9616]]}, "structure_after_r2scan": {"lattice_angstrom": [[9.567, 5.524, 0.0], [-9.567, 5.524, 0.0], [0.0, 0.0, 47.098]], "sites_fractional": [["Ga", 0.9973, 0.5046, 0.5925], ["Ga", 0.1632, 0.8324, 0.5951], ["Ga", 0.9962, 0.0005, 0.595], ["Ga", 0.1642, 0.3345, 0.596], ["Ga", 0.3295, 0.6661, 0.5966], ["Ga", 0.3295, 0.1674, 0.5982], ["Ga", 0.497, 0.5011, 0.5951], ["Ga", 0.6618, 0.8323, 0.5973], ["Ga", 0.4973, 0.003, 0.5955], ["Ga", 0.6622, 0.3346, 0.5942], ["Ga", 0.828, 0.6647, 0.5976], ["Ga", 0.8326, 0.1697, 0.5962], ["N", 0.1659, 0.6692, 0.581], ["N", 0.33, 0.0014, 0.5829], ["N", 0.1635, 0.1668, 0.5827], ["N", 0.3291, 0.5009, 0.5818], ["N", 0.4976, 0.8357, 0.5827], ["N", 0.4954, 0.3322, 0.5817], ["N", 0.6654, 0.6692, 0.5822], ["N", 0.8288, 0.0004, 0.5826], ["N", 0.6647, 0.1673, 0.5821], ["N", 0.8277, 0.5015, 0.5813], ["N", 0.9954, 0.8323, 0.5825], ["N", 0.9993, 0.3359, 0.582], ["Ga", 0.1676, 0.6676, 0.5402], ["Ga", 0.333, 0.0007, 0.5411], ["Ga", 0.1669, 0.1669, 0.5411], ["Ga", 0.3327, 0.5003, 0.5408], ["Ga", 0.5, 0.8335, 0.5411], ["Ga", 0.4989, 0.333, 0.5407], ["Ga", 0.667, 0.6674, 0.541], ["Ga", 0.8322, 0.9996, 0.541], ["Ga", 0.6666, 0.1665, 0.5406], ["Ga", 0.832, 0.5008, 0.5402], ["Ga", 0.9988, 0.8326, 0.541], ["Ga", 0.0004, 0.3333, 0.5406], ["N", 0.0, 0.5, 0.527], ["N", 0.1667, 0.8333, 0.527], ["N", 0.0, 0.0, 0.527], ["N", 0.1667, 0.3333, 0.527], ["N", 0.3333, 0.6667, 0.527], ["N", 0.3333, 0.1667, 0.527], ["N", 0.5, 0.5, 0.527], ["N", 0.6667, 0.8333, 0.527], ["N", 0.5, 0.0, 0.527], ["N", 0.6667, 0.3333, 0.527], ["N", 0.8333, 0.6667, 0.527], ["N", 0.8333, 0.1667, 0.527], ["Ga", 0.0, 0.5, 0.4854], ["Ga", 0.1667, 0.8333, 0.4854], ["Ga", 0.0, 0.0, 0.4854], ["Ga", 0.1667, 0.3333, 0.4854], ["Ga", 0.3333, 0.6667, 0.4854], ["Ga", 0.3333, 0.1667, 0.4854], ["Ga", 0.5, 0.5, 0.4854], ["Ga", 0.6667, 0.8333, 0.4854], ["Ga", 0.5, 0.0, 0.4854], ["Ga", 0.6667, 0.3333, 0.4854], ["Ga", 0.8333, 0.6667, 0.4854], ["Ga", 0.8333, 0.1667, 0.4854], ["N", 0.1667, 0.6667, 0.4718], ["N", 0.3333, 1.0, 0.4718], ["N", 0.1667, 0.1667, 0.4718], ["N", 0.3333, 0.5, 0.4718], ["N", 0.5, 0.8333, 0.4718], ["N", 0.5, 0.3333, 0.4718], ["N", 0.6667, 0.6667, 0.4718], ["N", 0.8333, 1.0, 0.4718], ["N", 0.6667, 0.1667, 0.4718], ["N", 0.8333, 0.5, 0.4718], ["N", 0.0, 0.8333, 0.4718], ["N", 1.0, 0.3333, 0.4718], ["Ga", 0.1667, 0.6667, 0.4303], ["Ga", 0.3333, 1.0, 0.4303], ["Ga", 0.1667, 0.1667, 0.4303], ["Ga", 0.3333, 0.5, 0.4303], ["Ga", 0.5, 0.8333, 0.4303], ["Ga", 0.5, 0.3333, 0.4303], ["Ga", 0.6667, 0.6667, 0.4303], ["Ga", 0.8333, 1.0, 0.4303], ["Ga", 0.6667, 0.1667, 0.4303], ["Ga", 0.8333, 0.5, 0.4303], ["Ga", 0.0, 0.8333, 0.4303], ["Ga", 1.0, 0.3333, 0.4303], ["N", 0.0, 0.5, 0.4167], ["N", 0.1667, 0.8333, 0.4167], ["N", 0.0, 0.0, 0.4167], ["N", 0.1667, 0.3333, 0.4167], ["N", 0.3333, 0.6667, 0.4167], ["N", 0.3333, 0.1667, 0.4167], ["N", 0.5, 0.5, 0.4167], ["N", 0.6667, 0.8333, 0.4167], ["N", 0.5, 0.0, 0.4167], ["N", 0.6667, 0.3333, 0.4167], ["N", 0.8333, 0.6667, 0.4167], ["N", 0.8333, 0.1667, 0.4167], ["Ga", 0.0, 0.5, 0.3752], ["Ga", 0.1667, 0.8333, 0.3752], ["Ga", 0.0, 0.0, 0.3752], ["Ga", 0.1667, 0.3333, 0.3752], ["Ga", 0.3333, 0.6667, 0.3752], ["Ga", 0.3333, 0.1667, 0.3752], ["Ga", 0.5, 0.5, 0.3752], ["Ga", 0.6667, 0.8333, 0.3752], ["Ga", 0.5, 0.0, 0.3752], ["Ga", 0.6667, 0.3333, 0.3752], ["Ga", 0.8333, 0.6667, 0.3752], ["Ga", 0.8333, 0.1667, 0.3752], ["N", 0.1667, 0.6667, 0.3616], ["N", 0.3333, 1.0, 0.3616], ["N", 0.1667, 0.1667, 0.3616], ["N", 0.3333, 0.5, 0.3616], ["N", 0.5, 0.8333, 0.3616], ["N", 0.5, 0.3333, 0.3616], ["N", 0.6667, 0.6667, 0.3616], ["N", 0.8333, 1.0, 0.3616], ["N", 0.6667, 0.1667, 0.3616], ["N", 0.8333, 0.5, 0.3616], ["N", 0.0, 0.8333, 0.3616], ["N", 1.0, 0.3333, 0.3616], ["H", 0.3333, 1.0, 0.3399], ["H", 0.1667, 0.1667, 0.3399], ["H", 0.3333, 0.5, 0.3399], ["H", 0.5, 0.8333, 0.3399], ["H", 0.6667, 0.6667, 0.3399], ["H", 0.6667, 0.1667, 0.3399], ["H", 0.8333, 0.5, 0.3399], ["H", 0.0, 0.8333, 0.3399], ["H", 1.0, 0.3333, 0.3399], ["Ga", 0.0029, 0.4989, 0.9991], ["Ga", 0.1748, 0.8325, 0.9999], ["Ga", 0.0005, 0.9936, 0.0002], ["Ga", 0.1669, 0.3296, 0.0014], ["Ga", 0.3379, 0.6673, 0.0018], ["Ga", 0.3341, 0.1655, 0.0], ["Ga", 0.4997, 0.5027, 0.9989], ["Ga", 0.6681, 0.8315, 0.0018], ["Ga", 0.5062, 0.0011, 0.0016], ["Ga", 0.671, 0.3322, 0.9987], ["Ga", 0.8384, 0.6624, 0.9994], ["Ga", 0.8396, 0.168, 0.9988], ["N", 0.1683, 0.6642, 0.0134], ["N", 0.3385, 0.0019, 0.0139], ["N", 0.1659, 0.1615, 0.0139], ["N", 0.3337, 0.4981, 0.0143], ["N", 0.5052, 0.8351, 0.0153], ["N", 0.5038, 0.3355, 0.0116], ["N", 0.6707, 0.6644, 0.013], ["N", 0.8361, 0.9991, 0.0137], ["N", 0.6725, 0.1687, 0.0136], ["N", 0.8356, 0.4962, 0.0134], ["N", 0.0054, 0.8294, 0.0131], ["N", 0.0021, 0.3336, 0.0138], ["Ga", 0.1663, 0.666, 0.055], ["Ga", 0.3339, 0.0004, 0.0552], ["Ga", 0.1663, 0.1657, 0.0552], ["Ga", 0.3334, 0.4997, 0.0554], ["Ga", 0.5009, 0.834, 0.056], ["Ga", 0.501, 0.334, 0.0542], ["Ga", 0.6672, 0.6659, 0.0548], ["Ga", 0.8338, 0.0006, 0.0551], ["Ga", 0.668, 0.1674, 0.0549], ["Ga", 0.8336, 0.4992, 0.0548], ["Ga", 0.0007, 0.8327, 0.0548], ["Ga", 0.9998, 0.3335, 0.055], ["N", 0.0, 0.5, 0.0687], ["N", 0.1667, 0.8333, 0.0687], ["N", 0.0, 0.0, 0.0687], ["N", 0.1667, 0.3333, 0.0687], ["N", 0.3333, 0.6667, 0.0687], ["N", 0.3333, 0.1667, 0.0687], ["N", 0.5, 0.5, 0.0687], ["N", 0.6667, 0.8333, 0.0687], ["N", 0.5, 0.0, 0.0687], ["N", 0.6667, 0.3333, 0.0687], ["N", 0.8333, 0.6667, 0.0687], ["N", 0.8333, 0.1667, 0.0687], ["Ga", 0.0, 0.5, 0.1103], ["Ga", 0.1667, 0.8333, 0.1103], ["Ga", 0.0, 0.0, 0.1103], ["Ga", 0.1667, 0.3333, 0.1103], ["Ga", 0.3333, 0.6667, 0.1103], ["Ga", 0.3333, 0.1667, 0.1103], ["Ga", 0.5, 0.5, 0.1103], ["Ga", 0.6667, 0.8333, 0.1103], ["Ga", 0.5, 0.0, 0.1103], ["Ga", 0.6667, 0.3333, 0.1103], ["Ga", 0.8333, 0.6667, 0.1103], ["Ga", 0.8333, 0.1667, 0.1103], ["N", 0.1667, 0.6667, 0.1239], ["N", 0.3333, 1.0, 0.1239], ["N", 0.1667, 0.1667, 0.1239], ["N", 0.3333, 0.5, 0.1239], ["N", 0.5, 0.8333, 0.1239], ["N", 0.5, 0.3333, 0.1239], ["N", 0.6667, 0.6667, 0.1239], ["N", 0.8333, 1.0, 0.1239], ["N", 0.6667, 0.1667, 0.1239], ["N", 0.8333, 0.5, 0.1239], ["N", 0.0, 0.8333, 0.1239], ["N", 1.0, 0.3333, 0.1239], ["Ga", 0.1667, 0.6667, 0.1654], ["Ga", 0.3333, 1.0, 0.1654], ["Ga", 0.1667, 0.1667, 0.1654], ["Ga", 0.3333, 0.5, 0.1654], ["Ga", 0.5, 0.8333, 0.1654], ["Ga", 0.5, 0.3333, 0.1654], ["Ga", 0.6667, 0.6667, 0.1654], ["Ga", 0.8333, 1.0, 0.1654], ["Ga", 0.6667, 0.1667, 0.1654], ["Ga", 0.8333, 0.5, 0.1654], ["Ga", 0.0, 0.8333, 0.1654], ["Ga", 1.0, 0.3333, 0.1654], ["N", 0.0, 0.5, 0.179], ["N", 0.1667, 0.8333, 0.179], ["N", 0.0, 0.0, 0.179], ["N", 0.1667, 0.3333, 0.179], ["N", 0.3333, 0.6667, 0.179], ["N", 0.3333, 0.1667, 0.179], ["N", 0.5, 0.5, 0.179], ["N", 0.6667, 0.8333, 0.179], ["N", 0.5, 0.0, 0.179], ["N", 0.6667, 0.3333, 0.179], ["N", 0.8333, 0.6667, 0.179], ["N", 0.8333, 0.1667, 0.179], ["Ga", 0.0, 0.5, 0.2206], ["Ga", 0.1667, 0.8333, 0.2206], ["Ga", 0.0, 0.0, 0.2206], ["Ga", 0.1667, 0.3333, 0.2206], ["Ga", 0.3333, 0.6667, 0.2206], ["Ga", 0.3333, 0.1667, 0.2206], ["Ga", 0.5, 0.5, 0.2206], ["Ga", 0.6667, 0.8333, 0.2206], ["Ga", 0.5, 0.0, 0.2206], ["Ga", 0.6667, 0.3333, 0.2206], ["Ga", 0.8333, 0.6667, 0.2206], ["Ga", 0.8333, 0.1667, 0.2206], ["N", 0.1667, 0.6667, 0.2342], ["N", 0.3333, 1.0, 0.2342], ["N", 0.1667, 0.1667, 0.2342], ["N", 0.3333, 0.5, 0.2342], ["N", 0.5, 0.8333, 0.2342], ["N", 0.5, 0.3333, 0.2342], ["N", 0.6667, 0.6667, 0.2342], ["N", 0.8333, 1.0, 0.2342], ["N", 0.6667, 0.1667, 0.2342], ["N", 0.8333, 0.5, 0.2342], ["N", 0.0, 0.8333, 0.2342], ["N", 1.0, 0.3333, 0.2342], ["H", 0.3333, 1.0, 0.2558], ["H", 0.1667, 0.1667, 0.2558], ["H", 0.3333, 0.5, 0.2558], ["H", 0.5, 0.8333, 0.2558], ["H", 0.6667, 0.6667, 0.2558], ["H", 0.6667, 0.1667, 0.2558], ["H", 0.8333, 0.5, 0.2558], ["H", 0.0, 0.8333, 0.2558], ["H", 1.0, 0.3333, 0.2558], ["Zr", 0.4323, 0.4195, 0.7141], ["Zr", 0.8243, 0.5981, 0.8305], ["Zr", 0.0364, 0.35, 0.934], ["O", 0.6438, 0.4207, 0.8504], ["O", 0.9646, 0.9573, 0.9612], ["Zr", 0.6074, 0.2516, 0.7597], ["Zr", 0.6233, 0.5125, 0.8886], ["O", 0.6006, 0.6538, 0.9132], ["Zr", 0.9836, 0.8281, 0.657], ["N", 0.8647, 0.0498, 0.8563], ["O", 0.9366, 0.2122, 0.7944], ["O", 0.5944, 0.8752, 0.7569], ["O", 0.7037, 0.2482, 0.6851], ["O", 0.1397, 0.8147, 0.6344], ["Zr", 0.7158, 0.8462, 0.8427], ["O", 0.9929, 0.4857, 0.9592], ["O", 0.7574, 0.7249, 0.7476], ["N", 0.493, 0.504, 0.6346], ["O", 0.8342, 0.3345, 0.8482], ["O", 0.5653, 0.6318, 0.7012], ["O", 0.2194, 0.8508, 0.9614], ["Zr", 0.0291, 0.0528, 0.7141], ["O", 0.2292, 0.6046, 0.8644], ["O", 0.0991, 0.9356, 0.7359], ["O", 0.9854, 0.5215, 0.6313], ["O", 0.0048, 0.1744, 0.6843], ["O", 0.448, 0.0564, 0.7001], ["O", 0.2557, 0.455, 0.9152], ["O", 0.6167, 0.0931, 0.8569], ["Zr", 0.6397, 0.647, 0.6572], ["O", 0.2634, 0.297, 0.8097], ["Zr", 0.1529, 0.6553, 0.6585], ["Zr", 0.8453, 0.7588, 0.9271], ["N", 0.6543, 0.9564, 0.6907], ["Zr", 0.8492, 0.3466, 0.6548], ["N", 0.6853, 0.3886, 0.7931], ["Zr", 0.2565, 0.0243, 0.83], ["Zr", 0.9364, 0.8714, 0.771], ["O", 0.116, 0.0568, 0.8512], ["Zr", 0.3334, 0.3363, 0.9355], ["O", 0.6044, 0.0889, 0.7934], ["Zr", 0.775, 0.0605, 0.7729], ["O", 0.486, 0.3536, 0.9108], ["O", 0.1828, 0.3322, 0.6355], ["Al", 0.1202, 0.3395, 0.6699], ["N", 0.4408, 0.7815, 0.9152], ["Al", 0.6763, 0.1553, 0.9456], ["N", 0.8262, 0.9328, 0.8019], ["O", 0.8255, 0.9336, 0.9142], ["O", 0.2903, 0.3966, 0.6833], ["Al", 0.8392, 0.4737, 0.9399], ["O", 0.2717, 0.8949, 0.803], ["O", 0.4958, 0.0146, 0.6368], ["Al", 0.5135, 0.6957, 0.9432], ["Al", 0.3477, 0.3494, 0.6501], ["Al", 0.8279, 0.9907, 0.949], ["N", 0.7757, 0.7136, 0.8575], ["Zr", 0.381, 0.6165, 0.8865], ["O", 0.4299, 0.4283, 0.7599], ["Zr", 0.4256, 0.8735, 0.7792], ["O", 0.4437, 0.4917, 0.8641], ["O", 0.2251, 0.232, 0.729], ["N", 0.8702, 0.8817, 0.6895], ["O", 0.0511, 0.4486, 0.6766], ["O", 0.6505, 0.099, 0.9096], ["Al", 0.3751, 0.8543, 0.9446], ["Zr", 0.0084, 0.0391, 0.8892], ["Zr", 0.8139, 0.2061, 0.88], ["O", 0.7976, 0.5593, 0.9111], ["O", 0.4922, 0.3428, 0.6839], ["Zr", 0.2014, 0.9906, 0.9327], ["O", 0.309, 0.9084, 0.8573], ["Zr", 0.6575, 0.5467, 0.7705], ["O", 0.2999, 0.8182, 0.7466], ["O", 0.6955, 0.3206, 0.9585], ["O", 0.1135, 0.0361, 0.7934], ["Zr", 0.5042, 0.1927, 0.66], ["O", 0.4001, 0.147, 0.765], ["N", 0.8193, 0.6697, 0.6389], ["O", 0.5869, 0.5755, 0.8087], ["O", 0.6698, 0.3238, 0.6339], ["O", 0.5226, 0.0104, 0.9619], ["N", 0.6521, 0.8313, 0.6388], ["O", 0.3578, 0.7152, 0.8043], ["O", 0.1566, 0.3175, 0.9625], ["Zr", 0.274, 0.2218, 0.7692], ["O", 0.8471, 0.6342, 0.9608], ["Zr", 0.697, 0.8343, 0.7197], ["O", 0.0252, 0.6618, 0.8336], ["Zr", 0.6514, 0.2443, 0.8278], ["O", 0.3781, 0.7108, 0.9644], ["N", 0.8397, 0.1572, 0.958], ["Zr", 0.4807, 0.8494, 0.6577], ["O", 0.3145, 0.1698, 0.9611], ["O", 0.0837, 0.7691, 0.6878], ["N", 0.8848, 0.0073, 0.7438], ["O", 0.9763, 0.9854, 0.6349], ["O", 0.6215, 0.4101, 0.7367], ["Al", 0.6315, 0.0964, 0.7055], ["Zr", 0.998, 0.1116, 0.8203], ["O", 0.3541, 0.9671, 0.9159], ["Zr", 0.255, 0.8859, 0.7132], ["N", 0.3212, 0.6849, 0.6362], ["Zr", 0.4529, 0.4036, 0.8286], ["O", 0.9871, 0.2154, 0.901], ["O", 0.4713, 0.5209, 0.9602], ["O", 0.3205, 0.7779, 0.6876], ["O", 0.436, 0.1992, 0.8306], ["N", 0.3456, 0.1875, 0.6382], ["O", 0.8627, 0.6852, 0.7912], ["N", 0.849, 0.1861, 0.6365], ["N", 0.0292, 0.8725, 0.9084], ["O", 0.5275, 0.8047, 0.8608], ["Zr", 0.8275, 0.0134, 0.6591], ["O", 0.192, 0.1543, 0.9124], ["Zr", 0.4802, 0.9437, 0.8856], ["Zr", 0.2257, 0.7236, 0.8336], ["O", 0.7012, 0.1549, 0.7399], ["O", 0.8718, 0.3625, 0.9138], ["O", 0.6752, 0.8282, 0.9613]]}, "definitions": "The barrier for holes is the channel's valence edge less the insulator's, and that for electrons is the insulator's conduction edge less the channel's. By our own rule, the glass's valence edge passes over one filled level for every 20 anions, which in oxides usually puts it 0.2 to 0.7 eV under the highest, and with nitrogen can put it further. Its conduction edge passes over up to as many empty levels that are spread over fewer than ten atoms.", "run_times": ["r²SCAN and HSE06 on the channel's crystal (4 atoms): 11 s on 16 vCPUs (Intel Xeon).", "melt, quench and vibrations of the glass with PET-MAD, 6 runs (109 atoms): 1,829 to 2,073 s each on 4 vCPUs (AMD EPYC).", "r²SCAN relaxation of the glass in the DFT code, 6 runs (109 atoms): 206 to 485 s each on 16 vCPUs (AMD EPYC, Intel Xeon).", "levels of the glass in the DFT code, once with HSE06 and twice with dielectric-dependent PBE0, 6 runs (109 atoms): 236 to 750 s each on 16 vCPUs (AMD EPYC, Intel Xeon).", "melt and quench of the insulator on the channel with PET-MAD, 10 runs (288 atoms): 1,097 to 1,921 s each on 16 vCPUs (AMD EPYC, Intel Xeon).", "r²SCAN relaxation of the stack in the DFT code, 10 runs (378 atoms): 381 to 958 s each on 16 vCPUs (AMD EPYC, Intel Xeon)."]}